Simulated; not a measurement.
{"formula": "Gd3Ga5O12", "space_group": "Ia-3d", "property": "sound speeds, the Debye temperature, and rough estimates of the thermal conductivity", "method": {"name": "Christoffel's equation for sound, starting from the crystal as relaxed in vdW-DF3-opt2", "program": "VASP 6.6.1", "run_in": "vdW-DF3-opt2", "by_quantity": ["Debye temperature, longitudinal speed of sound, transverse speed of sound: vdW-DF3-opt2, from the elastic constants"], "in_general": "The elastic constants, from strained cells in the ground state's own method, give the speeds and the Debye temperature. Cahill's model gives the conductivity of a glass, and Slack's formula a rough one for the crystal, with no scattering calculated and the anharmonicity guessed from Poisson's ratio. In our test on 51 measured crystals, with r²SCAN's elastic constants, Slack's was typically off by a factor of 2.6, either way. The ground state's own program gives the stresses. Our own scripts fit the elastic constants to them, and apply the published formulas."}, "values": {"longitudinal_sound_speed_of_a_polycrystal_in_km/s": 6.18, "shear_sound_speed_of_a_polycrystal_in_km/s": 3.37, "Debye_mean_of_the_sound_speeds_in_km/s": 3.76, "highest_sound_speed_in_any_direction_in_km/s": 6.22, "lowest_sound_speed_in_any_direction_in_km/s": 3.29, "acoustic_impedance_of_a_polycrystal_in_MRayl": 43.4, "Debye_temperature_from_the_elastic_constants_in_K": 489, "least_lattice_thermal_conductivity_at_300_K_by_Cahill's_model_in_W/(m_K)": 1.16, "lattice_thermal_conductivity_at_300_K_by_Slack's_formula_in_W/(m_K)": 2.6}, "structure": {"cell": {"a": 12.421}, "sites": [["Gd", "24c", 0.125, 0, 0.25], ["Ga", "16a", 0, 0, 0], ["Ga", "24d", 0.375, 0, 0.25], ["O", "96h", 0.0281, 0.0552, 0.6496]], "relaxed_in": "vdW-DF3-opt2", "starting_structure": "a measured one from the Crystallography Open Database"}, "notes_on_the_results": {"notes": ["Sound, from the elastic constants by VASP's vdW-DF3-opt2: in a polycrystal 6.18 km/s lengthwise and 3.37 in shear, from a bulk modulus of 162 GPa, a shear modulus of 79.7 GPa and a density of 7.02 g/cm³. Its acoustic impedance is 43.4 MRayl.", "The three waves' speeds in km/s are 6.12, 3.43 and 3.43 along a. Over all directions they range from 3.29 to 6.22.", "Debye temperature: 489 K, from a mean speed of 3.76 km/s, which is over the single crystal's directions and weights the slowest waves most.", "Cahill's model gives 1.16 W/(m K) at 300 K for the conductivity that its lattice would have as a glass, which is roughly the least that it could have.", "Slack's formula gives 2.6 W/(m K) at 300 K, for 80 atoms in the primitive cell and a Grüneisen parameter of 1.70, which is only guessed from Poisson's ratio, 0.29. No scattering of phonons was calculated."]}, "run_times": {"this_calculation": ["The learned potential PET-OMat, finite-difference Hessian to precondition DFT's relaxation, 5 runs (80 atoms): 21 to 40 s each on 4 vCPUs (Intel Xeon), summing to 2.9 min.", "VASP, vdW-DF3-opt2 relaxation in a fixed cell for the elastic constants, 5 runs (80 atoms, 3×3×3 k-mesh, spin-polarised): from 42 min (2 steps) to 2.2 h (3 steps) on 32 vCPUs (AMD EPYC), summing to 8.3 h.", "Together these used 265 vCPU-hours."]}}